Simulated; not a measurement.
{"formula": "La2SiO4Se", "space_group": "Pbcm", "property": "point defect", "of": {"defect": "F on Se's site"}, "method": {"name": "HSE06 supercell at one k-point, with the atoms held where r²SCAN left them after a search in PBEsol, and corrected for its size", "program": "VASP 6.6.1, with our DFT code for the band gap and the permittivities, and pydefect 0.10.1 for the correction"}, "notes": ["Charges from +1 to −1 were calculated, in a supercell of 64 atoms whose images lie 9.7 Å apart. There, at one mean-value k-point, away from Γ, VASP relaxed twelve defect structures with PBEsol, and then, with r²SCAN, the best at each charge that the defect held. A relaxation stops, often at its first step in the second functional, once it is predicted to gain under 4 meV more in the first or 8 meV in the second, and that gain is counted. One that runs out of steps may have up to 50 meV left. The size correction (after Kumagai and Oba) uses a static permittivity of 16 to 32 by axis.", "Only the nearest neighbours are listed, so longer bonds may be left out.", "The remaining notes are on the crystal's structure and ground state.", "The gap in r²SCAN is typically 20 to 30% too narrow, by our tests."], "caution": "Some of these results are doubtful; see the notes after them.", "structure": {"cell": {"a": 6.303, "b": 7.346, "c": 11.221}, "sites": [["La", "4c", 0.1067, 0.25, 0], ["La", "4d", 0.3754, 0.5381, 0.25], ["Si", "4c", 0.6114, 0.25, 0], ["O", "8e", 0.2341, 0.5789, 0.0325], ["O", "8e", 0.4529, 0.2313, 0.6154], ["Se", "4d", 0.0803, 0.8989, 0.25]], "relaxed_in": "r²SCAN", "starting_structure": "a calculated one from the Materials Project"}, "values": {"host_band_gap_eV": 3.75, "stable_charges": null, "transition_levels": [{"charges": "+1/0", "above_valence_band_eV": null, "below_conduction_band_eV": null}, {"charges": "0/-1", "above_valence_band_eV": null, "below_conduction_band_eV": null}]}, "ground_state": {"method": "r²SCAN", "program": "our DFT code", "energy_above_hull_meV_per_atom": 0, "magnetic_order": "none"}, "notes_on_the_results": {"notes": ["VASP then ran HSE06 on four of the defect's structures and on the perfect cell, with the atoms held. Those are the states that were stable in r²SCAN or might become so, and the hybrid hasn't tested any other charge. The valence-band top is the perfect cell's highest level, moved by r²SCAN's step from its k-point to the true top, and the gap of 3.8 eV is HSE06's by our DFT code.", "The study in r²SCAN has these doubts. At a charge of 0 the electron settles on La, whose empty 4f levels r²SCAN puts too low, so that charge's energy and levels aren't settled. Whether a charge more negative than 0 is stable isn't known, since that turns on an energy that this method can't give. The hybrid ran only on its structures, so a level beside a charge of 0 isn't settled here either.", "As the Fermi level rises through the gap, the defect's charge seems to go from +1 to 0, then −1. (+1/0) isn't settled: at a charge of 0, the study in r²SCAN, with self-interaction taken out, traps its electron, and the hybrid binds it less than that study does, and by under 0.6 eV if at all, on a structure from that study. Whatever that state's energy, the charges +1 and −1 cross 3.36 eV above the valence-band top and 0.40 eV below the conduction-band bottom, so the donor level is at least that deep. (0/−1) isn't settled: at a charge of 0, the study in r²SCAN, with self-interaction taken out, traps its electron, and the hybrid binds it less than that study does, and by under 0.6 eV if at all, on a structure from that study. The charge of −1 may not be stable at all, since the state at a charge of 0 may lie lower.", "Counting from the valence-band top, the study from r²SCAN's energies, in the same gap, has (+1/0) at 2.92 eV; (0/−1) unsettled at 3.44 eV. That study's energy at a charge of 0 isn't plain r²SCAN's, whose self-interaction tends to spread a carrier. The trapped electron's energy is taken from its orbital, as calculated in the same structure without that carrier. Not all of that study's levels are settled.", "At a charge of +1, it has 3 La at 2.36 to 3.43 Å, 5 O at 2.82 to 3.39 Å and 1 Si at 3.75 Å, where Se had 5 La at 3.05 to 3.58 Å, 8 O at 3.32 to 3.52 Å and 2 Si at 3.58 Å (of which 2 La are now 3.84 to 4.69 Å away, 1 Si is now 4.28 Å away and 4 O are now 3.88 to 4.28 Å away), and lies 1.0 Å off the site. At a charge of −1, it has 2 La at 2.28 to 2.37 Å, 4 O at 2.70 to 3.11 Å and 1 Si at 3.52 Å, where Se had 5 La at 3.05 to 3.58 Å, 8 O at 3.32 to 3.52 Å and 2 Si at 3.58 Å (of which 3 La are now 3.67 to 4.64 Å away, 1 Si is now 4.59 Å away and 5 O are now 3.82 to 4.49 Å away), and lies 1.2 Å off the site.", "With self-interaction taken out, the study in r²SCAN traps an electron 0.84 eV from the conduction-band bottom, at a charge of 0. Methods can differ by half an eV or more on such a carrier, even on one structure.", "Much of the conduction-band bottom lies on La, whose 4f levels r²SCAN misplaces, so the defect's levels are less sure than usual.", "These further numbers aren't settled. A state at a charge of 0 isn't counted, since a carrier is bound less than in r²SCAN with its self-interaction taken out. If it is counted, then by HSE06's own states, at +1, 0 and −1, (+1/0) lies 0.49 eV below the conduction-band bottom, and (0/−1) lies 0.30 eV below the conduction-band bottom.", "HSE06 often makes so wide a gap too narrow, by a few tenths of an eV or, in the widest, by over 2 eV, so levels may lie further from one edge or both than is given, and one just inside the true gap may be missed."], "on_the_method": {"known_error": "Twenty donors' levels were 0.13 eV from measured ones on average, but the eight deeper than 0.1 eV were 0.3 off and the worst 1.2."}}, "run_times": {"this_property": ["Our DFT code, r²SCAN single point (32 atoms, 16 k-points): 63 s on 4 vCPUs (AMD EPYC 7R43).", "Our DFT code, HSE06 single point (32 atoms, 16 k-points): 3.7 min on 16 vCPUs (Intel Xeon).", "Our DFT code, r²SCAN single point with band energies (32 atoms, 54 k-points, bands at 4 k-points): 17 s on 16 vCPUs (Intel Xeon).", "Our DFT code, r²SCAN DFPT Γ-point phonons, permittivity and Born charges with their ground state (32 atoms, 36 k-points, further k-points of its own for the field's response): 3.6 min on 16 vCPUs (AMD EPYC).", "pydefect, finite-size charge corrections, 24 runs: 2 to 5 s each on 4 vCPUs, summing to 68 s.", "Its runs, timed or not, include those on the perfect crystal, and the semilocal search for the defect's structures."]}}